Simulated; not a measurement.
{"formula": "MgHgSeS", "space_group": "R3m", "property": "relaxed structure and formation energy", "method": {"name": "r²SCAN+rVV10", "program": "dft", "known_error": "On compounds with a large volume per atom in our tests, it missed measured formation enthalpies by 0.06 eV per atom and volumes by 1.7% on average. Its competing phases and elements may have used any of our builds. Put on one zero, their energies agreed within 0.13 meV per atom in nine of ten, but about one magnetic run in fifty ended in another state."}, "notes": ["A learned potential took the relaxation's first steps, and DFT finished it. No distortion of lower symmetry was looked for, except any that an order of spins or orbitals brings, so the crystal may be unstable against one.", "The values with spin–orbit coupling rest on a further run, with no atom moved. All the others leave it out.", "The hull is built from a list of measured and predicted phases of these elements, in the same method. Most of those were relaxed by a learned potential and then loosely by DFT, which in a few left the potential's cell as it was.", "Our list of phases has no other structure of this formula, so none was compared.", "Without spin–orbit coupling, a narrow gap in r²SCAN+rVV10 of a compound of Sb, Te, Hg or Tl can be too wide as well as too narrow."], "values": {"formation_energy_eV_per_atom": -0.877, "energy_above_hull_meV_per_atom": 99, "cohesive_energy_eV_per_atom": 2.96, "band_gap_eV": 0.75, "gap_is_direct": true, "least_direct_gap_eV": 0.75, "density_g_per_cm3": 5.44, "volume_Å3_per_atom": 25.66, "magnetic_order": "none", "formation_energy_with_spin_orbit_eV_per_atom": -0.886, "band_gap_with_spin_orbit_eV": 0.66, "least_direct_gap_with_spin_orbit_eV": 0.66, "dimensions_of_bonding": 3, "is_polar": true, "nearest_neighbours_Å": {"Mg–S": 2.49, "Hg–S": 2.55, "Mg–Se": 2.57}, "neighbours": {"Mg": "3 S at 2.49 Å and 1 Se at 2.57 Å [MgS₃Se tetrahedron, angles 105 to 114°]", "Hg": "1 S at 2.55 Å and 3 Se at 2.63 Å [HgSSe₃ tetrahedron, angles 105 to 114°]", "Se": "1 Mg at 2.57 Å and 3 Hg at 2.63 Å", "S": "3 Mg at 2.49 Å and 1 Hg at 2.55 Å"}, "shortest_distances_of_other_pairs_Å": {"Mg–Hg": 3.99}, "lowest_mixture_of_other_formulas": [{"formula": "HgSe", "space_group": "P3_221", "share_of_atoms": 0.5, "formation_energy_eV_per_atom": -0.254, "structure_is_from": "the Materials Project"}, {"formula": "MgS", "space_group": "Fm-3m", "share_of_atoms": 0.5, "formation_energy_eV_per_atom": -1.699, "structure_is_from": "the Materials Project"}], "energy_above_that_mixture_meV_per_atom": 99}, "structure": {"cell": {"a": 4.172, "c": 20.421}, "sites": [["Mg", "3a", 0, 0, 0], ["Hg", "3a", 0, 0, 0.4888], ["Se", "3a", 0, 0, 0.8739], ["S", "3a", 0, 0, 0.3639]], "relaxed_in": "r²SCAN+rVV10", "before_relaxation": {"source": "a calculated one from the Alexandria database", "space_group": "R3m", "cell": {"a": 4.232, "c": 20.697}, "sites": [["Mg", "3a", 0, 0, 0], ["Hg", "3a", 0, 0, 0.4889], ["Se", "3a", 0, 0, 0.8739], ["S", "3a", 0, 0, 0.3636]]}}, "notes_on_the_results": {"notes": ["Through its 1 Se and 3 S, Mg shares corners with 6 Mg (Mg–S–Mg 114°) and 6 Hg. Through its 3 Se and 1 S, Hg shares corners with 6 Mg and 6 Hg (Hg–Se–Hg 105°).", "The formation energy is relative to hcp Mg, solid Hg, trigonal Se and orthorhombic S₈.", "The HgSe in the mixture lies 24 meV per atom below its usual form, which is in space group F-43m (COD 9000047).", "No moments survive from a start with parallel spins.", "The band gap is direct, at Γ."]}, "run_times": {"relaxation_and_ground_state": ["The learned potential PET-MAD, first guess at the structure, which DFT may not use (4 atoms): 16 s on 4 vCPUs (AMD EPYC).", "r²SCAN+rVV10 single point, 3 runs (4 atoms): from 5 s (392 k-points) to 6 s (108 k-points) on 4 vCPUs (AMD EPYC), summing to 17 s.", "r²SCAN+rVV10 relaxation (4 atoms, 196 k-points, 5 steps): 6 s on 4 vCPUs (AMD EPYC).", "r²SCAN+rVV10 single point with band energies, 3 runs (4 atoms, 256 k-points): from 7 s (bands at 150 k-points) to 9 s (bands at 15 k-points) on 4 vCPUs (AMD EPYC), summing to 24 s.", "r²SCAN+rVV10+SOC single point with band energies (4 atoms, 108 k-points, bands at 7 k-points): 12 s on 4 vCPUs (AMD EPYC).", "Together these used 5.0 vCPU-minutes."]}}